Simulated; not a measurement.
{"formula": "Fe2PaTiO6", "space_group": "P1", "property": "electric field gradients and quadrupole couplings", "method": {"name": "r²SCAN+U (U = 2.5 eV on Fe and 1.4 eV on Ti)", "program": "dft", "known_error": "In our tests on 74 crystals, none a known magnet or with a U, 83 quadrupole couplings lay typically 10% from the measured ones, but small ones can be far off, and in four salts with nearly degenerate d orbitals Fe's Mössbauer splittings were mostly 1.6 to 3 times too large."}, "notes": ["The gradients are for atoms at rest. Vzz is the tensor's principal value of largest size. A coupling is the size of eQVzz/h, for the isotope's tabulated quadrupole moment Q (Stone, IAEA, INDC(NDS)-0833, 2021). A site's number counts its element's sites in the structure's order.", "Spin–orbit coupling is left out, which can move the gradients at and beside Pa. In our tests it moved some heavy elements' by next to nothing, and Bi's in Bi₂Se₃ by over half.", "The gradients are those of the magnetic state, whose order, uneven filling of the orbitals or slight distortion can give a site a gradient or an asymmetry that the structure's symmetry forbids. Where it makes a site's atoms differ, the largest is given. An NQR line leaves out the hyperfine field of that order, which would split it.", "The remaining notes are on the crystal's structure and ground state.", "Few compounds of Pa have been made, so a missing competing phase is likelier than usual.", "In our tests on oxides, the gap in r²SCAN with a U missed measured ones by 0.5 eV on average, and was about as often too wide as too narrow.", "r²SCAN+U can choose the wrong magnetic order, or give one to a crystal that really has none."], "caution": "Some of these results are doubtful; see the notes after them.", "structure": {"cell": {"a": 5.322, "b": 5.423, "c": 5.726, "alpha": 61.8, "beta": 90.29, "gamma": 60.83}, "sites": [["Fe", "1a", 0, 0, 0], ["Fe", "1a", 0.4961, 0.0158, 0.4967], ["Pa", "1a", 0.2893, 0.4339, 0.8775], ["Ti", "1a", 0.7887, 0.4319, 0.3824], ["O", "1a", 0.0897, 0.2377, 0.1835], ["O", "1a", 0.1736, 0.225, 0.6765], ["O", "1a", 0.4181, 0.5324, 0.1839], ["O", "1a", 0.5875, 0.5382, 0.6677], ["O", "1a", 0.7028, 0.9157, 0.1722], ["O", "1a", 0.8795, 0.9389, 0.6661]], "relaxed_in": "r²SCAN+U (U = 2.5 eV on Fe and 1.4 eV on Ti)", "starting_structure": "a calculated one from the Alexandria database"}, "values": {"sites": {"Fe1": {"Vzz_1e21_V_per_m2": 14.7, "asymmetry": 0.13}, "Fe2": {"Vzz_1e21_V_per_m2": 13.9, "asymmetry": 0.84}, "Pa": {"Vzz_1e21_V_per_m2": null}, "Ti": {"Vzz_1e21_V_per_m2": 4.76, "asymmetry": 0.07, "Vzz_axis": "towards a neighbouring O", "isotope": "49Ti", "quadrupole_coupling_size_MHz": 28.4, "highest_NQR_line_MHz": 6.09}, "O1": {"Vzz_1e21_V_per_m2": 2.72, "asymmetry": 0.87, "isotope": "17O", "quadrupole_coupling_size_MHz": 1.68, "highest_NQR_line_MHz": 0.454}, "O2": {"Vzz_1e21_V_per_m2": 2.45, "asymmetry": 0.46, "isotope": "17O", "quadrupole_coupling_size_MHz": 1.52, "highest_NQR_line_MHz": 0.438}, "O3": {"Vzz_1e21_V_per_m2": 2.22, "asymmetry": 0.42, "isotope": "17O", "quadrupole_coupling_size_MHz": 1.37, "highest_NQR_line_MHz": 0.399}, "O4": {"Vzz_1e21_V_per_m2": 2.24, "asymmetry": 0.46, "isotope": "17O", "quadrupole_coupling_size_MHz": 1.38, "highest_NQR_line_MHz": 0.4}, "O5": {"Vzz_1e21_V_per_m2": 2.02, "asymmetry": 0.81, "isotope": "17O", "quadrupole_coupling_size_MHz": 1.25, "highest_NQR_line_MHz": 0.341}, "O6": {"Vzz_1e21_V_per_m2": 2.66, "asymmetry": 0.52, "isotope": "17O", "quadrupole_coupling_size_MHz": 1.65, "highest_NQR_line_MHz": 0.471}}}, "ground_state": {"method": "r²SCAN+U", "program": "dft", "energy_above_hull_meV_per_atom": 115, "magnetic_order": "ferrimagnetic"}, "notes_on_the_results": {"notes": ["In 10²¹ V/m², Vzz comes out as +15.8 (asymmetry 0.56) at Pa. That isn't given as a value, since the f shell may be partly filled, and this calculation can't be relied on for which of its orbitals are filled.", "Where the asymmetry is near 1, Vzz's sign and axis say little.", "The remaining notes are on the crystal's structure and ground state.", "The lowest calculated mixture of competing phases rests on the fitted energy of Fe, with which that metal's compounds are usually off by 0.1 eV for each of its atoms, and seldom by over 0.3. Alloys and other metal-rich compounds of Fe are left out in r²SCAN+U, and one of them might lower the mixture.", "The electrons with a U may settle in several states, and this is the lowest that a search found in this cell."]}, "run_times": {"this_property": ["r²SCAN+U single point with electric field gradients (10 atoms, 7×7×7 k-mesh, spin-polarised): 99 s on 16 vCPUs (Intel Xeon)."]}}